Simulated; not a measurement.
{"title": "The resistivity that dilute C adds to Cu3Al", "method": "Plane-wave PAW DFT in our DFT code, at 570 eV with a Fermi–Dirac smearing of 0.1 eV. In a small cell of 64 sites, r²SCAN relaxed each defect from one or more shaken starts with no symmetry, and the lowest end was searched for lower electronic and magnetic states in each functional but LAK, which is run without spin, and only where r²SCAN finds no moment. A moment that gains under 0.01 eV is dropped. That form, and up to two within 0.2 eV of it, were then relaxed with their symmetry held in a large cell of 192 sites at the crystal's own lattice, which chose between them. The resistivity is that of a lone defect in the infinite metal, to all orders in the large cell's self-consistent potential (on 4×4×4 k-points), and is averaged over its equivalent sites and orientations. One at.% is one defect for each 100 of the crystal's atoms. At the Al site, a separate search in that small cell began with the guest in holes beside the empty site, or in the place of an unlike neighbour that had moved onto it. A few of its lowest new ends were further starts, and were ranked in the large cell too. One is taken if it's lower by about 0.02 eV or more. At the Al site, a lower form of another sort, with the guest well off that site or a host atom off its own, is given separately, as a pair. Its gain is from the final runs, while the energies of the next lowest ends are the relaxations', so the two can differ. PBEsol, RPBE and LAK take the same structure, scaled to their own volume of the crystal. It's the cold, dilute limit, with no phonons, clusters or Kondo effect, and with no spin–orbit coupling unless that is named.", "our tests": "In our r²SCAN tests on about ten symmetric defects in six good metals, a denser mesh or a smearing of 0.04 eV changed the resistivity by at most 2%, and a cell of half the size by at most 4% (or 5% for one very weak scatterer). On 28 impurities' places, about twice as many fresh starts of the same kinds found nothing lower by more than about 0.01 eV, but other kinds of start often did. The functionals' spread is no bound on the error. Every guest between the sites also had a separate search, which began with it in a host atom's place. That found a lower form for about one in twelve, all in compounds, and their records give that form or tell of it. About half of all the guests between the sites also had a wider search in VASP, which led to a form lower than ours for about 4% of them, so some of the rest probably have one too. Where H, B, C, N, O, F, P, S, Cl or Ar stands for a host atom, it was also searched from farther off that site. That found a lower form or pair at about one site in five, as their records say. Other guests had that search only in a few roomy hosts. About 600 of the searched sites also had a wider search in VASP, which led to a still lower form or pair at about 4% of them, so some of the rest probably have one too.", "lab check": "This method passed its lab check on elemental metals. The main method differed from the measured residual resistivities of 67 solutes and vacancies, in 12 elemental metals, by 30% on average, where our limit for passing is 35%. The 6 vacancies were off by a factor of 1.6 on average (5 too high), and the 12 solutes in cobalt by a factor of 1.6 on average (11 too low). The worst was a magnetic solute, too low by a factor of 4.9 in r²SCAN, but within a quarter in three other functionals. The main method differed from 6 less certain values, among them Ru's only two, by a factor of 2.3 on average. We found no measurement for Rh, Ir or a compound.", "host": {"formula": "Cu3Al", "structure": "space group Pmmn", "space group": "Pmmn (59)", "a, b and c in r²SCAN, Å": [4.187, 5.14, 4.477]}, "defects": [{"defect": "C between the sites", "the added resistivity in the dilute limit, in µΩ·cm per at.%, as a mean over directions": {"r²SCAN": 12.0, "PBEsol": 11.8, "RPBE": 11.4, "LAK": 12.1}, "the methods' range, as % of their mean": 6, "that resistivity along each axis, in r²SCAN": {"a": 9.71, "b": 13.4, "c": 12.9}, "that resistivity from the small cell, in r²SCAN": {"relaxed": 12.0}, "the relaxed defect, in r²SCAN": {"nearest atoms' distances from it, Å (and those of their sites in the perfect crystal)": ["2 Cu at 1.94 (1.82)", "2 Cu at 1.95 (1.83)", "2 Al at 1.96 (1.81)"], "largest move of a host atom, Å": 0.15, "swelling of the crystal at a fixed number of sites, Å³, from the stress": 9.9, "Bader charge, e": -1.96, "host atoms' median Bader charges, e": {"Al": 1.7}}, "search": {"starts": 9, "of which ended in this form": 2, "next lowest ends, in r²SCAN": [{"eV higher, in the small cell": 0.24, "nearest atoms": {"Cu": 5, "Al": 1}, "shortest distance, Å": 1.92}, {"eV higher, in the small cell": 1.42, "nearest atoms": {"Cu": 4, "Al": 1}, "shortest distance, Å": 1.81}]}}, {"defect": "C bound to a vacancy on the Al site", "the added resistivity in the dilute limit, in µΩ·cm per at.%, as a mean over directions": {"r²SCAN": 12.2, "PBEsol": 11.7, "RPBE": 11.3, "LAK": 12.6}, "the methods' range, as % of their mean": 11, "that resistivity along each axis, in r²SCAN": {"a": 9.4, "b": 14.2, "c": 12.9}, "that resistivity from the small cell, in r²SCAN": {"relaxed": 12.1, "with the host's atoms left on their sites": 12.1}, "the relaxed defect, in r²SCAN": {"nearest atoms' distances from it, Å (and those of their sites in the perfect crystal)": ["2 Cu at 1.89 (1.82)", "2 Cu at 1.91 (1.86)", "1 Cu at 2.12 (2.12)"], "largest move of a host atom, Å": 0.08, "distance from the site's middle, Å": 1.53, "swelling of the crystal at a fixed number of sites, Å³, from the stress": 1.0, "Bader charge, e": -0.92, "host atoms' median Bader charges, e": {"Al": 1.69}}, "search": {"starts": 8, "of which ended in this form": 4, "next lowest ends, in r²SCAN": [{"eV higher, in the large cell": -0.02, "nearest atoms": {"Cu": 4, "Al": 1}, "shortest distance, Å": 1.9}, {"eV higher, in the large cell": 0.01, "nearest atoms": {"Cu": 5, "Al": 1}, "shortest distance, Å": 1.92}, {"eV higher, in the large cell": 0.09, "nearest atoms": {"Cu": 6}, "shortest distance, Å": 1.9}]}, "doubts": ["Some of these results are doubtful; see the notes after them."], "notes_on_the_results": {"doubts": ["In r²SCAN it's only metastable, since the same atoms are 0.28 eV lower as a pair: C at a vacancy of Cu, near Cu on the Al site.", "Another form lies within 0.04 eV, and may be the real one."]}}, {"defect": "C bound to a vacancy on the Cu site 2b", "the added resistivity in the dilute limit, in µΩ·cm per at.%, as a mean over directions": {"r²SCAN": 12.6, "PBEsol": 12.2, "RPBE": 11.8, "LAK": 12.7}, "the methods' range, as % of their mean": 7, "that resistivity along each axis, in r²SCAN": {"a": 9.99, "b": 14.2, "c": 13.5}, "that resistivity from the small cell, in r²SCAN": {"relaxed": 12.5, "with the host's atoms left on their sites": 12.6}, "the relaxed defect, in r²SCAN": {"nearest atoms' distances from it, Å (and those of their sites in the perfect crystal)": ["1 Cu at 1.92 (1.83)", "1 Al at 1.93 (1.80)", "1 Al at 1.93 (1.84)", "1 Cu at 1.93 (1.84)", "1 Cu at 2.03 (1.97)"], "largest move of a host atom, Å": 0.13, "distance from the site's middle, Å": 1.66, "swelling of the crystal at a fixed number of sites, Å³, from the stress": 4.4, "Bader charge, e": -1.88, "host atoms' median Bader charges, e": {"Al": 1.7}}, "search": {"starts": 6, "of which ended in this form": 6}}, {"defect": "C bound to a vacancy on the Cu site 4e", "the added resistivity in the dilute limit, in µΩ·cm per at.%, as a mean over directions": {"r²SCAN": 12.9, "PBEsol": 12.6, "RPBE": 12.1, "LAK": 13.0}, "the methods' range, as % of their mean": 7, "that resistivity along each axis, in r²SCAN": {"a": 10.4, "b": 14.8, "c": 13.5}, "that resistivity from the small cell, in r²SCAN": {"relaxed": 12.8, "with the host's atoms left on their sites": 12.9}, "the relaxed defect, in r²SCAN": {"nearest atoms' distances from it, Å (and those of their sites in the perfect crystal)": ["1 Cu at 1.91 (1.82)", "1 Cu at 1.92 (1.83)", "1 Al at 1.93 (1.81)", "1 Al at 1.94 (1.83)", "1 Cu at 2.03 (1.98)"], "largest move of a host atom, Å": 0.13, "distance from the site's middle, Å": 1.69, "swelling of the crystal at a fixed number of sites, Å³, from the stress": 4.6, "Bader charge, e": -1.88, "host atoms' median Bader charges, e": {"Al": 1.69}}, "search": {"starts": 7, "of which ended in this form": 2, "next lowest ends, in r²SCAN": [{"eV higher, in the large cell": 0.14, "nearest atoms": {"Cu": 4, "Al": 1}, "shortest distance, Å": 1.91}, {"eV higher, in the large cell": 0.18, "nearest atoms": {"Cu": 4, "Al": 1}, "shortest distance, Å": 1.9}, {"eV higher, in the small cell": 0.53, "nearest atoms": {"Cu": 3, "Al": 3}, "shortest distance, Å": 1.94}]}}], "lower pairs": [{"defect": "C at a vacancy of Cu, near Cu on the Al site", "the added resistivity in the dilute limit, in µΩ·cm per at.%, as a mean over directions": {"r²SCAN": 13.1, "PBEsol": 12.8, "RPBE": 12.3, "LAK": 13.3}, "the methods' range, as % of their mean": 8, "its energy less that of C bound to a vacancy on the Al site, which has the same atoms, eV": {"r²SCAN": -0.28, "PBEsol": -0.29, "RPBE": -0.29}, "that resistivity along each axis, in r²SCAN": {"a": 10.3, "b": 14.8, "c": 14.3}, "that resistivity from the small cell, in r²SCAN": {"relaxed": 13.0}, "the relaxed defect, in r²SCAN": {"nearest atoms' distances from it, Å (and those of their sites in the perfect crystal)": ["1 Cu at 1.88 (1.65)", "2 Cu at 1.91 (1.84)", "1 Al at 1.96 (1.85)", "1 Cu at 2.02 (1.98)"], "largest move of a host atom, Å": 2.61, "distance from the site's middle, Å": 1.79, "its distance from the nearest site, which is Cu's, Å": 1.65, "host atoms that moved over 1 Å": ["Cu by 2.61 Å, to 0.09 Å from the nearest site, which is Al's"], "swelling of the crystal at a fixed number of sites, Å³, from the stress": 1.5, "Bader charge, e": -1.39, "host atoms' median Bader charges, e": {"Al": 1.69}}, "search": {"starts": 10, "of which ended in this form": 1, "next lowest ends, in r²SCAN": [{"eV higher, in the large cell": 0.02, "nearest atoms": {"Cu": 3, "Al": 2}, "shortest distance, Å": 1.93}, {"eV higher, in the large cell": 0.08, "nearest atoms": {"Cu": 3, "Al": 2}, "shortest distance, Å": 1.92}, {"eV higher, in the large cell": 0.27, "nearest atoms": {"Cu": 5}, "shortest distance, Å": 1.89}]}, "doubts": ["Some of these results are doubtful; see the notes after them."], "notes_on_the_results": {"doubts": ["In r²SCAN the pair is hardly bound, if at all, as its energy is +0.00 eV against two separate defects, C bound to a vacancy on the Cu site 2b and Cu on the Al site.", "Another form lies within 0.04 eV, and may be the real one."]}}], "where it sits": {"about": "Each place's energy over the lowest one's, in eV, with any host atom that it replaces returned to the crystal. Vibrations are left out, and this doesn't say how much dissolves. Those of the lower pairs that have a displaced host atom are left out of all this, and can be the lowest near a bound. The energies depend on the host's chemical potentials, and are given at the two outer bounds, where one of its own point defects costs nothing. A compound that forms a second phase first can stop an eV or more short of either. A functional is left out if those defects lack it, or if in it they would form by themselves. A place that is lowest at both bounds is lowest at any composition, and otherwise these don't settle it.", "at the bound that is rich in Cu": {"between the sites": {"r²SCAN": 0.0, "PBEsol": 0.0, "RPBE": 0.0}, "bound to a vacancy on the Al site": {"r²SCAN": 1.18, "PBEsol": 1.24, "RPBE": 1.16}, "bound to a vacancy on the Cu site 2b": {"r²SCAN": 0.91, "PBEsol": 0.99, "RPBE": 0.81}, "bound to a vacancy on the Cu site 4e": {"r²SCAN": 0.95, "PBEsol": 1.02, "RPBE": 0.84}}, "at the bound that is rich in Al": {"between the sites": {"r²SCAN": 0.0, "PBEsol": 0.0, "RPBE": 0.0}, "bound to a vacancy on the Al site": {"r²SCAN": 1.74, "PBEsol": 1.82, "RPBE": 1.64}, "bound to a vacancy on the Cu site 2b": {"r²SCAN": 0.72, "PBEsol": 0.8, "RPBE": 0.65}, "bound to a vacancy on the Cu site 4e": {"r²SCAN": 0.77, "PBEsol": 0.83, "RPBE": 0.68}}, "halfway between those": {"between the sites": {"r²SCAN": 0.0, "PBEsol": 0.0, "RPBE": 0.0}, "bound to a vacancy on the Al site": {"r²SCAN": 1.46, "PBEsol": 1.53, "RPBE": 1.4}, "bound to a vacancy on the Cu site 2b": {"r²SCAN": 0.82, "PBEsol": 0.89, "RPBE": 0.73}, "bound to a vacancy on the Cu site 4e": {"r²SCAN": 0.86, "PBEsol": 0.93, "RPBE": 0.76}}}, "series": ["The resistivity of C between the sites in conductors for wiring", "The resistivity of foreign atoms between the sites of Cu3Al", "The resistivity of C in place of an atom in conductors for wiring", "The resistivity of foreign atoms on the Al site of Cu3Al", "The resistivity of foreign atoms on the Cu site 2b of Cu3Al", "The resistivity of foreign atoms on the Cu site 4e of Cu3Al", "The resistivity of C paired with a vacancy or a displaced atom in conductors for wiring"], "structures, in r²SCAN": {"crystal": {"primitive vectors, Å": [[-4.1871, 0.0, 0.0], [0.0, 0.0, -4.4774], [0.0, -5.1395, 0.0]], "atoms, Å": ["Al 0 0 -1.4999", "Al -2.0935 -2.5698 -2.9775", "Cu 0 -2.5698 -1.4883", "Cu -2.0935 0 -2.9892", "Cu 0 -3.8501 -3.7419", "Cu 0 -1.2894 -3.7419", "Cu -2.0935 -3.8592 -0.7356", "Cu -2.0935 -1.2803 -0.7356"], "supercell, in primitive vectors": [[0, 2, 2], [0, -2, 2], [3, -2, 0]]}, "C between the sites": {"place in the crystal, Å": [-1.047, -1.285, -2.239], "nearest atoms, from there": ["C 0 0 0", "Cu 1.121 -1.37 0.798", "Cu -1.121 1.37 -0.798", "Cu 1.108 -0.012 -1.605", "Cu -1.108 0.012 1.605", "Al 1.159 1.364 0.788", "Al -1.159 -1.364 -0.788", "Cu 1.059 -2.595 -1.52", "Cu -1.059 2.595 1.52", "Cu -1.062 0.008 -3.013", "Cu -1.059 -2.599 1.525", "Cu 1.059 2.599 -1.525", "Cu 1.062 -0.008 3.013", "Al -3.198 1.29 0.743", "Al 3.198 -1.29 -0.743", "Cu -3.194 -1.298 0.753", "Cu 3.194 1.298 -0.753", "Cu -3.192 -0.008 -1.52", "Cu 3.192 0.008 1.52", "Cu -1.036 -3.862 -0.74", "Cu 1.036 3.862 0.74", "Cu -1.038 -2.575 -2.982", "Cu 1.038 2.575 2.982", "Al 1.052 -3.882 0.749", "Al -1.052 3.882 -0.749", "Cu -1.049 2.582 -2.999", "Cu 1.049 -2.582 2.999"]}, "C bound to a vacancy on the Al site": {"place in the crystal, Å": [0.0, 0.0, -1.5], "nearest atoms, from there": ["C 0.891 0 1.238", "Cu 2.056 0 -1.466", "Cu -0.004 -2.526 -0.006", "Cu -0.004 2.526 -0.006", "Cu -2.06 0 -1.473", "Cu -2.106 -1.276 0.758", "Cu -2.106 1.276 0.758", "Cu -0.005 -1.281 -2.239", "Cu -0.005 1.281 -2.239", "Cu -0.039 1.328 2.239", "Cu -0.039 -1.328 2.239", "Cu 2.128 1.335 0.715", "Cu 2.128 -1.335 0.715", "Al -2.084 -2.55 -1.47", "Al -2.084 2.55 -1.47", "Al 2.089 2.579 -1.494", "Al 2.089 -2.579 -1.494", "Cu 2.077 0 2.992", "Cu -2.115 0 2.989", "Al -4.182 0 -0.006", "Al 4.226 0 -0.015", "Cu 2.085 -1.274 -3.7", "Cu 2.085 1.274 -3.7", "Cu -2.092 1.275 -3.71", "Cu -2.092 -1.275 -3.71", "Cu -2.088 -3.85 0.76", "Cu -2.088 3.85 0.76"]}, "C bound to a vacancy on the Cu site 2b": {"place in the crystal, Å": [0.0, -2.57, -1.488], "nearest atoms, from there": ["C 0.97 1.163 -0.69", "Al -0.001 -2.509 -0.011", "Al -2.09 -0.002 -1.449", "Cu -2.076 -1.269 0.763", "Cu 0 -1.278 2.23", "Cu -0.018 1.259 2.251", "Al -0.118 2.586 0.041", "Cu 2.105 -1.308 0.785", "Cu 2.123 1.269 0.844", "Cu -2.162 1.291 0.789", "Cu -0.008 -1.31 -2.295", "Cu -0.047 1.251 -2.328", "Al 2.17 -0.106 -1.515", "Cu -2.075 -2.542 -1.486", "Cu 2.072 -2.576 -1.483", "Al -2.095 -0.003 2.987", "Cu -2.141 2.565 -1.493", "Al 2.095 -0.007 3.016", "Cu 2.125 2.604 -1.526", "Cu -4.197 -0.001 0.009", "Cu 4.234 -0.018 0.007", "Cu -2.089 -3.837 0.755", "Cu -0.002 -3.848 2.219", "Cu 0.005 3.845 2.229", "Cu 2.088 -3.851 0.76", "Cu -2.093 -2.569 2.976"]}, "C bound to a vacancy on the Cu site 4e": {"place in the crystal, Å": [0.0, -3.85, -3.742], "nearest atoms, from there": ["C 0.972 0.002 1.377", "Cu -2.079 -0.014 -1.456", "Cu 0.002 1.272 -2.199", "Al -0.004 -1.275 -2.206", "Al -2.097 1.256 0.745", "Cu -0.009 2.584 -0.012", "Cu 2.103 -0.011 -1.506", "Al -0.116 -1.35 2.235", "Cu -0.014 -2.617 -0.02", "Cu 2.133 -1.355 0.687", "Cu -2.164 -1.319 0.738", "Cu -0.059 1.351 2.272", "Al 2.168 1.352 0.682", "Cu -2.081 2.551 -1.459", "Cu -2.09 -2.559 -1.466", "Cu 2.078 2.572 -1.484", "Cu 2.087 -2.578 -1.491", "Cu -2.14 -0.016 2.996", "Cu 2.118 -0.018 3.053", "Cu -4.196 -0.002 -0.004", "Cu 4.23 0.003 -0.021", "Al -2.087 1.282 -3.701", "Cu -2.093 3.847 0.749", "Al 2.087 1.286 -3.713", "Cu 2.083 3.86 0.757"]}, "C at a vacancy of Cu, near Cu on the Al site": {"place of the site that lost its atom, Å": [0.0, 0.0, -1.5], "nearest atoms, from there": ["Cu 0.07 -0.038 0.051", "C -0.935 1.382 -0.661", "Cu 0.01 1.295 2.215", "Cu -2.087 -1.281 0.77", "Cu 0.008 -2.57 0.016", "Cu 2.094 -1.281 0.764", "Cu 0.009 -1.288 -2.228", "Cu 2.12 0.013 -1.478", "Cu 0.008 -1.288 2.241", "Cu -2.108 -0.025 -1.504", "Cu 2.117 1.279 0.768", "Cu -2.114 1.301 0.834", "Cu 0.059 1.33 -2.286", "Al 2.093 -2.559 -1.472", "Al -2.089 -2.573 -1.478", "Al 2.093 2.59 -1.446", "Cu 2.09 0.001 2.973", "Cu -2.09 -0.002 3", "Al -2.145 2.676 -1.495", "Al 4.205 -0.007 0.007", "Al -4.218 0.001 0.005", "Cu 2.078 3.849 0.774", "Cu 2.096 -1.277 -3.707", "Cu 0.004 -3.85 2.232", "Cu 0 3.85 2.236", "Cu -2.099 1.286 -3.727", "Cu -2.103 3.879 0.793", "Cu 0.009 3.89 -2.284"]}}, "run_times": ["r²SCAN relaxation of the perfect crystal in our DFT code (8 atoms): 49 s on 8 vCPUs (AMD EPYC).", "r²SCAN relaxations from several starts, without symmetry, in our DFT code, 8 runs (64 to 65 atoms): 361 to 4,076 s each on 16 vCPUs (AMD EPYC, Intel Xeon 6975P-C, Intel Xeon Platinum 8375C).", "r²SCAN search for lower electronic states in our DFT code, 5 runs (64 to 65 atoms): 400 to 925 s each on 16 vCPUs (AMD EPYC, Intel Xeon, Intel Xeon 6975P-C).", "PBEsol stresses of the perfect crystal, for its volume, in our DFT code (8 atoms): 100 s on 8 vCPUs (AMD EPYC).", "PBEsol search for lower electronic states in our DFT code, 5 runs (64 to 65 atoms): 333 to 682 s each on 16 vCPUs (AMD EPYC, Intel Xeon, Intel Xeon 6975P-C).", "RPBE stresses of the perfect crystal, for its volume, in our DFT code (8 atoms): 96 s on 8 vCPUs (AMD EPYC).", "RPBE search for lower electronic states in our DFT code, 5 runs (64 to 65 atoms): 256 to 781 s each on 16 vCPUs (AMD EPYC, AMD EPYC 9755, AMD EPYC 9R45, Intel Xeon).", "r²SCAN relaxation in our DFT code, 2 runs (192 to 193 atoms): 531 to 845 s each on 16 vCPUs (Intel Xeon, Intel Xeon 6975P-C).", "r²SCAN residual resistivity in our DFT code, 9 runs (64 to 193 atoms): 130 to 1,889 s each on 16 vCPUs (AMD EPYC, Intel Xeon, Intel Xeon 6975P-C).", "PBEsol residual resistivity in our DFT code (193 atoms): 514 s on 16 vCPUs (AMD EPYC).", "RPBE residual resistivity in our DFT code (193 atoms): 1,138 s on 16 vCPUs (Intel Xeon).", "LAK stresses of the perfect crystal, for its volume, in our DFT code (8 atoms): 55 s on 8 vCPUs (AMD EPYC).", "LAK residual resistivity in our DFT code, in which at least one calculation stopped for want of memory, 5 runs: 4 to 335 s each on 16 vCPUs (AMD EPYC, Intel Xeon, Intel Xeon 6975P-C).", "LAK residual resistivity in our DFT code, 5 runs (192 to 193 atoms): 39 to 55 s each on one H100.", "r²SCAN single point on the perfect supercell in our DFT code, 2 runs (64 to 192 atoms): 45 to 227 s each on 16 vCPUs (AMD EPYC, Intel Xeon).", "PBEsol single point on the perfect supercell in our DFT code (192 atoms): 98 s on 16 vCPUs (AMD EPYC).", "RPBE single point on the perfect supercell in our DFT code (192 atoms): 155 s on 16 vCPUs (AMD EPYC).", "r²SCAN stresses of the perfect crystal, for its volume, in our DFT code (8 atoms): 63 s on 8 vCPUs (Intel Xeon).", "r²SCAN relaxation in our DFT code, in which at least one calculation stopped for want of memory, 10 runs: 197 to 1,408 s each on 16 vCPUs (AMD EPYC, AMD EPYC 9R45, Intel Xeon, Intel Xeon 6975P-C).", "r²SCAN relaxation in our DFT code, 10 runs (192 atoms): 22 to 38 s each on one H100.", "r²SCAN residual resistivity in our DFT code, in which at least one calculation stopped for want of memory, 4 runs: 123 to 1,059 s each on 16 vCPUs (AMD EPYC, Intel Xeon, Intel Xeon 6975P-C, Intel Xeon Platinum 8375C).", "r²SCAN residual resistivity in our DFT code, 4 runs (192 atoms): 42 to 49 s each on one H100.", "PBEsol residual resistivity in our DFT code, in which at least one calculation stopped for want of memory, 4 runs: 151 to 451 s each on 16 vCPUs (Intel Xeon, Intel Xeon 6975P-C).", "PBEsol residual resistivity in our DFT code, 4 runs (192 atoms): 27 to 46 s each on one H100.", "RPBE residual resistivity in our DFT code, in which at least one calculation stopped for want of memory, 4 runs: 3 to 219 s each on 16 vCPUs (Intel Xeon, Intel Xeon 6975P-C).", "RPBE residual resistivity in our DFT code, 4 runs (192 atoms): 30 to 47 s each on one H100."]}